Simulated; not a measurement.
{"formula": "K2MnHf2Se6", "space_group": "C2/m", "property": "effective masses", "method": {"name": "r²SCAN+rVV10 without spin–orbit coupling or phonons, as the bare bands' conductivity masses, averaged over each edge's carriers at 300 K", "program": "The DFT code and BoltzTraP2 26.3.1", "known_error": "We have no test on magnets or on bands as narrow as its holes', whose masses depend strongly on the functional, and whose real carriers often hop as small polarons."}, "notes": ["A carrier's mass is the harmonic mean over directions.", "The distance to the next band is the least at one k-point, among the states within 0.1 eV of the edge.", "The masses are averaged over magnetic domains.", "The moments are held in their order, which a real crystal may have lost at 300 K. Another order, even of nearly the same energy, can halve or double a heavy mass.", "Values are capped at 50 mₑ. A heavier mass is only rough, and the interpolation's noise can make it far too light.", "The remaining notes are on the crystal's structure and ground state.", "Without a U, the gap in r²SCAN+rVV10 of a compound with moments on an open d shell can be several times too narrow.", "r²SCAN+rVV10 can choose the wrong magnetic order, or give one to a crystal that really has none."], "caution": "Some of these results are doubtful; see the notes after them.", "structure": {"cell": {"a": 6.69, "b": 11.592, "c": 8.006, "beta": 105.79}, "sites": [["K", "4g", 0, 0.1639, 0], ["Mn", "2c", 0, 0, 0.5], ["Hf", "4h", 0, 0.3329, 0.5], ["Se", "4i", 0.2785, 0, 0.3037], ["Se", "8j", 0.2342, 0.1689, 0.6958]], "relaxed_in": "r²SCAN+rVV10", "starting_structure": "a calculated one from the Alexandria database"}, "values": {"electron_mass_mₑ": 0.85, "electron_masses_by_direction_mₑ": {"along a": 0.57, "along b": 0.74, "normal to the ab plane": 2.5}, "electron_density_of_states_mass_mₑ": 2.0, "effective_density_of_conduction_states_at_300_K_per_cm3": 6.9e+19, "distance_to_the_next_conduction_band_of_its_spin_eV": 0.01, "hole_mass_mₑ": 3.1, "hole_masses_by_direction_mₑ": {"along b": 1.6, "along a": 2.9, "normal to the ab plane": "over 50"}, "hole_density_of_states_mass_mₑ": 7.9, "effective_density_of_valence_states_at_300_K_per_cm3": 5.5e+20, "distance_to_the_next_valence_band_of_its_spin_eV": 0.05}, "ground_state": {"method": "r²SCAN+rVV10", "program": "dft", "energy_above_hull_meV_per_atom": 0, "magnetic_order": "antiferromagnetic"}, "notes_on_the_results": {"notes": ["Holes: 1.61 mₑ along b, 2.89 along a and 75 normal to the ab plane, with a harmonic mean of 3.06. Their density-of-states mass, with all bands and valleys, is 7.88 mₑ. At the edge's own wavevector, the next band of its spin lies 0.15 eV lower. Among the states within 0.1 eV of the edge, that vertical distance falls to about 0.05 eV.", "HSE06 puts a band edge in another valley, so the masses may differ from these.", "The magnetic cell is twice as large as the crystal's primitive cell. That folds the bands, so the next band can be the same one, brought from another wavevector."]}, "run_times": {"this_property": ["r²SCAN+rVV10 single point with band energies, 6 runs (22 atoms, 90 k-points, spin-polarised): from 77 s (bands at 37 k-points) to 4.5 min (bands at 320 k-points) on 16 vCPUs (Intel Xeon), summing to 18 min.", "BoltzTraP2, band interpolation and Boltzmann transport (22 atoms, 16 bands, 605 irreducible k-points): 34 s on 4 vCPUs (AMD EPYC).", "Together these used 4.7 vCPU-hours."]}}